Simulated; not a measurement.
{"formula": "Ir3Si2", "space_group": "P-3m1", "property": "phonon spectrum", "method": {"name": "harmonic phonons by finite displacements in r²SCAN", "program": "The DFT code for the forces and phonopy 4.13 for the interpolation, with our own scripts for the force constants and sums", "known_error": "In our tests on crystals that r²SCAN makes metals without moments, the entropy at 298 K was typically 2% from the measured one and at worst 13% too low (13 crystals), the highest optical frequency at Γ, without any longitudinal shift, typically 4% and at worst 14% (14), and the zone's boundary wasn't tested."}, "notes": ["The force constants are from frozen waves at 13 distinct wavevectors, on a superlattice that is at least 15 Å across.", "The electrons are smeared by 0.15 eV, which weakens any anomaly that comes from the Fermi surface.", "The sums over the modes are given whether or not the crystal survives to each temperature, and leave out anharmonicity, thermal expansion and the electrons' part.", "The k-points can move a metal's low modes far: in our tests a denser mesh raised one by half in one metal, and made a large imaginary one real in another.", "An instability that the Fermi surface causes between the calculated wavevectors could be missed, as could a weak one to a uniform strain.", "The Debye temperature is that of a Debye spectrum with the same mean frequency, and can lie far from the usual one, which rests on the sound waves.", "The dispersion's lines are in the reciprocal axes of the conventional cell, and run from Γ up to the wave that doubles the primitive cell. A point with * is interpolated, which is least sure for the lowest branches, and can make a real mode imaginary.", "The values leave out spin–orbit coupling."], "structure": {"cell": {"a": 3.976, "c": 5.152}, "sites": [["Ir", "1a", 0, 0, 0], ["Ir", "2d", "1/3", "2/3", 0.3272], ["Si", "2d", "1/3", "2/3", 0.7952]], "relaxed_in": "r²SCAN", "starting_structure": "a calculated one from the Open Quantum Materials Database"}, "values": {"has_imaginary_modes": false, "highest_frequency_cm-1": 469, "optical_frequencies_at_gamma_cm-1": [144, 144, 160, 160, 166, 177, 284, 333, 358, 358, 389, 389], "frequencies_at_zone_boundary_cm-1": {"L": [76, 87, 118, 136, 140, 143, 159, 163, 190, 321, 340, 368, 376, 388, 469], "A": [82, 82, 101, 101, 111, 119, 173, 173, 192, 359, 359, 366, 380, 388, 388], "M": [99, 103, 117, 120, 131, 147, 155, 155, 181, 300, 304, 370, 371, 387, 440]}, "dispersion_cm-1": {"(ζ, 0, 0)": {"ζ = 0": [0, 0, 0, 144, 144, 160, 160, 166, 177, 284, 333, 358, 358, 389, 389], "ζ = 1/8*": [35, 38, 63, 140, 142, 156, 160, 167, 177, 286, 327, 359, 381, 388, 388], "ζ = 1/4": [66, 71, 106, 131, 138, 149, 158, 169, 173, 290, 318, 361, 384, 386, 419], "ζ = 3/8*": [91, 99, 111, 121, 140, 147, 152, 164, 176, 295, 309, 364, 378, 386, 438], "ζ = 1/2": [99, 103, 117, 120, 131, 147, 155, 155, 181, 300, 304, 370, 371, 387, 440]}, "(ζ, ζ, 0)": {"ζ = 0": [0, 0, 0, 144, 144, 160, 160, 166, 177, 284, 333, 358, 358, 389, 389], "ζ = 1/6*": [62, 88, 111, 129, 139, 146, 159, 171, 171, 291, 315, 363, 384, 385, 425], "ζ = 1/4": [77, 102, 110, 118, 135, 150, 153, 174, 178, 297, 306, 360, 387, 389, 428], "ζ = 1/3*": [90, 90, 95, 135, 135, 142, 145, 182, 182, 302, 302, 356, 396, 396, 414], "ζ = 1/2": [99, 103, 117, 120, 131, 147, 155, 155, 181, 300, 304, 370, 371, 387, 440]}, "(0, 0, ζ)": {"ζ = 0": [0, 0, 0, 144, 144, 160, 160, 166, 177, 284, 333, 358, 358, 389, 389], "ζ = 1/8*": [26, 26, 35, 138, 138, 159, 163, 163, 183, 300, 341, 358, 358, 389, 389], "ζ = 1/4": [50, 50, 66, 127, 127, 147, 168, 168, 188, 333, 358, 358, 358, 389, 389], "ζ = 3/8*": [70, 70, 92, 112, 112, 133, 171, 171, 191, 358, 359, 359, 374, 388, 388], "ζ = 1/2": [82, 82, 101, 101, 111, 119, 173, 173, 192, 359, 359, 366, 380, 388, 388]}}, "density_of_states": {"bin_width_cm-1": 25, "percent_of_modes": [0, 1, 4, 8, 11, 14, 16, 6, 0, 0, 0, 1, 6, 5, 8, 12, 3, 4, 1]}, "mean_frequency_cm-1": 226, "mean_frequency_by_element_cm-1": {"Ir": 144, "Si": 350}, "debye_temperature_of_the_mean_frequency_K": 434, "widest_gap_cm-1": 93, "branch_groups": [{"branches": 9, "range_cm-1": [0, 192], "kinetic_energy_percent": {"Ir": 95}}, {"branches": 6, "range_cm-1": [285, 469], "kinetic_energy_percent": {"Si": 92}}], "zero_point_energy_meV_per_atom": 42.1, "vibrational_free_energy_meV_per_atom": {"50 K": 42, "100 K": 39, "200 K": 24, "298 K": -1, "600 K": -117, "1000 K": -330}, "vibrational_entropy_J_per_K_mol_atoms": {"50 K": 2.4, "100 K": 8.6, "200 K": 19.9, "298 K": 28.2, "600 K": 44.6, "1000 K": 57.1}, "isochoric_heat_capacity_J_per_K_mol_atoms": {"50 K": 5.5, "100 K": 12.6, "200 K": 19.6, "298 K": 22.1, "600 K": 24.2, "1000 K": 24.7}, "isochoric_specific_heat_at_298_K_J_per_g_K": 0.175, "mean_on_site_force_constant_N_per_m": {"Ir": 277, "Si": 213}, "rms_displacement_along_one_axis_at_298_K_Å": {"Ir": 0.056, "Si": 0.064}, "rms_displacement_along_one_axis_at_0_K_Å": {"Ir": 0.027, "Si": 0.044}, "rms_displacement_by_axis_at_298_K_Å": {"Ir": {"c": 0.057, "perpendicular to c": 0.055}, "Si": {"c": 0.069, "perpendicular to c": 0.062}}}, "ground_state": {"method": "r²SCAN", "program": "dft", "energy_above_hull_meV_per_atom": 0, "magnetic_order": "none"}, "notes_on_the_results": {"notes": ["The zone's boundary is listed only where a wave doubles the cell. The softest mode there has 95% of its kinetic energy on Ir. Ir moves furthest."]}, "run_times": {"this_property": ["r²SCAN single point (5 atoms, 2,304 k-points): 22 s on 4 vCPUs (Intel Xeon).", "r²SCAN single point, 66 runs: from 14 s (5 atoms, 2,304 k-points) to 4.0 min (20 atoms, 576 k-points) on 16 vCPUs, summing to 1.7 h.", "phonopy, phonon spectrum and thermal properties from given force constants (5 atoms): 1 s on 4 vCPUs (AMD EPYC).", "phonopy, phonon density of states from given force constants (5 atoms): 2 s on 4 vCPUs (AMD EPYC).", "phonopy, phonon dispersion from given force constants (5 atoms): 1 s on 4 vCPUs (AMD EPYC).", "Together these used 27 vCPU-hours."]}}